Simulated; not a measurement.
{"formula": "La5Ir2O12", "space_group": "C2/m", "property": "Bader charges", "method": {"name": "r²SCAN, with Bader's analysis of the density", "program": "our DFT code", "known_error": "In our tests on over 100 crystals, our DFT code's and VASP's mean charges of an element differed by 0.01 e in the median, and by about 0.3 e at most, in perchlorates, where our DFT code's match a calculation with all the electrons."}, "notes": ["Sites are numbered by element in the order of the structure's list, and are given only where an element's atoms differ by 0.05 e or more.", "A Bader charge is not an oxidation state: in a salt it's usually smaller, and in an alloy it also counts how the atoms share the space.", "Our own script averages the atoms' charges, and gives any maximum of the density on a bond between two like atoms of a non-metal or metalloid to those atoms.", "The values leave out spin–orbit coupling.", "The remaining notes are on the crystal's structure and ground state.", "The magnetic orders were compared without spin–orbit coupling, which is strong on Ir, and can change which is lowest.", "r²SCAN can choose the wrong magnetic order, or give one to a crystal that really has none."], "caution": "The crystal's structure or ground state is in some doubt; see the notes after the results.", "structure": {"cell": {"a": 12.89, "b": 6.2, "c": 7.67, "beta": 107.08}, "sites": [["La", "2a", 0, 0, 0], ["La", "4i", 0.3055, 0, 0.6646], ["La", "4i", 0.3069, 0, 0.1424], ["Ir", "4h", 0, 0.2464, 0.5], ["O", "4i", -0.0002, 0, 0.3353], ["O", "4i", 0.4989, 0, 0.6676], ["O", "8j", 0.1537, 0.2476, 0.0776], ["O", "8j", 0.159, 0.2627, 0.5792]], "relaxed_in": "r²SCAN", "starting_structure": "a calculated one from the Alexandria database"}, "values": {"mean_charges_e": {"La": 2.16, "Ir": 1.87, "O": -1.21}, "charges_of_unlike_sites_e": {"La1": 2.19, "La2": 2.17, "La3": 2.13, "O1": -1.02, "O2": -1.1, "O3": -1.39, "O4": -1.18}, "mean_basin_volumes_Å3": {"La": 19.0, "Ir": 12.2, "O": 14.5}}, "ground_state": {"method": "r²SCAN", "program": "our DFT code", "energy_above_hull_meV_per_atom": 0, "magnetic_order": "antiferromagnetic"}, "notes_on_the_results": {"notes": ["The remaining notes are on the crystal's structure and ground state.", "The ground state's band edges weren't searched for again with spin–orbit coupling, so its gap with that may be too wide.", "Without a U, the gap in r²SCAN of a compound with moments on an open d shell can be several times too narrow."]}, "run_times": {"this_property": ["Our DFT code, r²SCAN single point with Bader charges (38 atoms, 80 k-points, spin-polarised): 88 s on 16 vCPUs (AMD EPYC)."]}}